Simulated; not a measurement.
{"formula": "DyPd2Ge2", "space_group": "I4/mmm", "property": "optical response and colour of a metal", "method": {"name": "r²SCAN", "program": "our DFT code", "known_error": "In our tests on 21 metals, its reflectance near 633 nm missed the measured one by 4 percentage points in the median, but by 19 to 28 in copper, TiN and AuAl₂, and in an earlier test by 38 in VN."}, "notes": ["The spectrum is that of independent particles, without local fields or spin–orbit coupling. The free electrons' damping isn't calculated, but taken as 0.1 eV. The transitions between bands are smeared by 0.1 eV, and their lifetimes, which would smooth peaks and dips, are left out.", "A reflectance is a flat surface's at normal incidence, and the colour is that of its mirror reflection in daylight. They and ε are means over polarisations. The film is free-standing and has that mean ε, and the sunlight is AM1.5G. The sphere is far smaller than the wavelength, and a value for a range is a mean over photon energy.", "The 4f electrons of Dy are held in the core, so every transition from or to them is missing.", "The lowest plasmon is taken as the first energy at which ε₁ rises through zero with an ε₂ under 2, or under 5 if that zero is sharp. The strongest peak of energy loss can lie far higher. Over 8 eV ε₁ often grazes zero, so the plasmon can be many eV wide, and another zero could have counted. Its energy hasn't been tested against measurement.", "The remaining notes are on the crystal's structure and ground state.", "Dy is calculated as trivalent, with its 4f electrons held in the core, so their moment and levels are left out. Its PAW file is pslibrary's, regenerated with an added f projector that was set by agreement with VASP."], "caution": "The crystal's structure or ground state is in some doubt; see the notes after the results.", "values": {"unscreened_plasma_energy_of_free_electrons_eV": 5.52, "least_unscreened_plasma_energy_over_polarisations_eV": 4.65, "polarisation_of_plasmon_and_onset": "along c", "lowest_plasmon_eV": 14.95, "interband_onset_eV": null, "reflectance_percent": {"450 nm": 39, "550 nm": 44, "633 nm": 56, "650 nm": 56}, "permittivity_at_633_nm": {"ε1": -4.4, "ε2": 10}, "interband_ε2": {"0.5 eV": 36, "0.75 eV": 34, "1 eV": 25, "1.25 eV": 18, "1.5 eV": 14, "2 eV": 9.6, "3 eV": 9.1, "5 eV": 8.2}, "plasmonic_quality_−ε1/ε2_at_633_nm": 0.42, "colour_CIELAB": {"L*": 74, "a*": 7, "b*": 8, "C*": 11}, "sunlight_absorbed_by_an_opaque_piece_percent": 41, "daylight_through_a_10_nm_film_percent": 45, "width_of_hyperbolic_range_eV": 0.0, "absorption_of_a_small_sphere_in_water_um2_per_um3": {"400 to 700 nm": 24, "700 to 1350 nm": 6.5}, "mean_interband_ε2_from_800_to_2500_nm": 25}, "structure": {"cell": {"a": 4.223, "c": 10.142}, "sites": [["Dy", "2a", 0, 0, 0], ["Pd", "4d", 0, 0.5, 0.25], ["Ge", "4e", 0, 0, 0.3811]], "relaxed_in": "r²SCAN", "starting_structure": "a calculated one from the Materials Project"}, "ground_state": {"method": "r²SCAN", "program": "our DFT code", "energy_above_hull_meV_per_atom": 0, "magnetic_order_without_4f_moments": "none"}, "notes_on_the_results": {"notes": ["The free electrons' plasma energy is 5.52 eV (4.6 across c and 7.0 along c). The plasmon is given for light polarised along c, where the crystal conducts best. That polarisation's ε₁ first rises through zero at 3.04 eV, but with an ε₂ of 6.1 that is too damped to count as a plasmon. The lowest zero that is sharp, or has little loss, is the plasmon at 14.95 eV.", "Up to 8 eV, the mean ε₂ of the transitions between bands has a local peak of 9.9 at 4.1 eV. For light polarised along c, the ε₂ of the transitions between bands is already over 1 at 0.3 eV, the lowest energy that is looked at, so no onset is given. A clear window, in which it stays under 1 just above the plasmon, is looked for only where the plasmon lies under 5 eV.", "At 633 nm, by axis, ε is −1.5 + 12i across c and −10 + 7.5i along c. Depending on the polarisation, it reflects 48% across c and 72% along c, a contrast of 24 points.", "The absorption of a small sphere of it in water has no strong, clear peak between 0.5 and 5 eV, but rises to 50 μm² per μm³ by 5 eV. The sphere's plasmon needs ε₁ near −3.5 and a small ε₂.", "From 2.15 eV to 3.04 eV, ε₁ is negative for one polarisation and positive for another, and that is the widest of several such stretches. But to count as hyperbolic it has to be larger in size than ε₂ in both, and no such range is 0.05 eV wide. Within that stretch it comes nearest at 2.52 eV, where ε is 4.2 + 9.9i across c and −2.7 + 6.0i along c.", "The remaining notes are on the crystal's structure and ground state.", "Learned potentials relaxed some other structures of this formula and put them higher, and DFT didn't calculate them, so one may still be lower."]}, "run_times": {"this_property": ["Our DFT code, r²SCAN single point with independent-particle optics (5 atoms, 600 k-points, 43 empty bands): 4.8 min on 4 vCPUs (AMD EPYC)."]}}